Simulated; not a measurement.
{"series": "A molecule breaks one of a surface atom's bonds (the etchant: X₂; the proton's relay: none; the surface: Si(100)-(2×1), with one X on each dimer atom; the site: 1; the bond: to *Ge (a back bond); the atom's end groups: X₃; the atom's bonds to the solid: 1; the earlier steps: 2 × X₂; the atom's replaced neighbours: 2 Ge)", "what_changes": "the halogen X", "about": "These values are gathered from the members' own records, and the series may have further members that aren't given here. A pair of members is compared in the methods that have both. The methods disagree on it if two put it in opposite orders, each by more than any stated margin, and it's otherwise too close to tell if one is within that margin. Signs are counted likewise. A percentage is null where the mean size is within the margin. Agreement between methods doesn't show that they're right.", "quantities": [{"quantity": "the reaction energy, in eV", "methods_and_checks": ["Plane-wave PAW DFT on slabs in the DFT code, with no zero-point terms. A learned potential proposed the structures, r²SCAN+rVV10 converged them, and any other method is a single point on those. Where 17 saddles from the same search were set against experiments, mostly for small molecules on silicon and metals, r²SCAN+rVV10's energy from the gas was off by 0.38 eV on average (70% of their mean size), and too low in 16. Against seven measured activation energies of eliminations from silanes, halodisilanes and germanes in the gas, r²SCAN+rVV10 with zero-point terms was off by 0.18 eV on average (8%), and missed our mark on the changes between like reactions (0.28 eV off, or about 100% of their mean size). On those molecules ωB97M-V (7%) and CCSD(T) (5%) met our marks. The highest step of one atom's removal didn't predict the measured activation energies of eight whole etches of Si and SiO₂, and missed our mark. Three of those, all by halogens or their atoms, had a stage for which no path to a stable product was found, and the other five were off by 0.8 eV on average (about 80%). RPBE has no dispersion term, so can put a state that dispersion binds, as it does a large adsorbed molecule, far too high. The methods' agreement is therefore also counted without it."], "members": [{"member": "F", "note": "Its own record lists a doubt. A search for the etchant's first reaction there has a record of its own. Earlier steps left its group in a pit, and the value includes the relief of any strain there.", "r²SCAN+rVV10": -6.81, "HSE06-D3(BJ)": -6.66, "rev-vdW-DF2": -6.59, "RPBE": -7.04, "ωB97M-V": -6.78}, {"member": "Cl", "note": "Its own record lists a doubt. A search for the etchant's first reaction there has a record of its own. Earlier steps left its group in a pit, and the value includes the relief of any strain there. Its layer is crowded, and the value includes that strain or its relief.", "r²SCAN+rVV10": -4.07, "HSE06-D3(BJ)": -3.74, "rev-vdW-DF2": -3.67, "RPBE": -4.79, "ωB97M-V": -3.82}], "agreement": {"margin": 0.03, "all methods but RPBE": {"on_each_member's_sign": {"agree": 2, "disagree": 0}, "on_each_pair's_order": {"agree": 1, "disagree": 0}}, "all methods": {"on_each_member's_sign": {"agree": 2, "disagree": 0}, "on_each_pair's_order": {"agree": 1, "disagree": 0}}, "HSE06-D3(BJ) against r²SCAN+rVV10": {"on_each_member's_sign": {"agree": 2, "disagree": 0}, "on_each_pair's_order": {"agree": 1, "disagree": 0}, "mean_difference": 0.24, "mean_absolute_difference_as_percent_of_the_mean_size": 4.4, "mean_absolute_difference_in_changes_between_members_as_percent_of_their_mean_size": 6.6}, "rev-vdW-DF2 against r²SCAN+rVV10": {"on_each_member's_sign": {"agree": 2, "disagree": 0}, "on_each_pair's_order": {"agree": 1, "disagree": 0}, "mean_difference": 0.31, "mean_absolute_difference_as_percent_of_the_mean_size": 5.7, "mean_absolute_difference_in_changes_between_members_as_percent_of_their_mean_size": 6.6}, "ωB97M-V against r²SCAN+rVV10": {"on_each_member's_sign": {"agree": 2, "disagree": 0}, "on_each_pair's_order": {"agree": 1, "disagree": 0}, "mean_difference": 0.14, "mean_absolute_difference_as_percent_of_the_mean_size": 2.6, "mean_absolute_difference_in_changes_between_members_as_percent_of_their_mean_size": 8.0}, "RPBE against r²SCAN+rVV10": {"on_each_member's_sign": {"agree": 2, "disagree": 0}, "on_each_pair's_order": {"agree": 1, "disagree": 0}, "mean_difference": -0.475, "mean_absolute_difference_as_percent_of_the_mean_size": 8.7, "mean_absolute_difference_in_changes_between_members_as_percent_of_their_mean_size": 17.9}}}]}